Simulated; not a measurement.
{"material": "WS₂ on GaS", "family": "stacked monolayers of unlike semiconductors", "design": {"first": "GaS", "second": "WS2"}, "what": "The band offsets of one monolayer on another. The barrier for an electron is the second sheet's conduction edge less the first's, and for a hole the first's valence edge less the second's. Where a sheet's two faces are of different elements, the one named last faces the other sheet. A polar sheet's free structure may be given either way up. No sheet's stability was tested. Structures are Cartesian, in Å.", "method": "Each free sheet is relaxed in r²SCAN+rVV10 within its structure type, after a rough relaxation in PBEsol. Its band edges against the vacuum are HSE06's, with r²SCAN's shift by spin–orbit coupling. A slightly strained common cell, relaxed in r²SCAN+rVV10, adds the dipole that joining makes. It stands for a twisted or incommensurate stack, on which the spacing and binding depend. The sheets' mixing of states and screening of each other are left out, as are excitons, and an alloy is one ordered cell. All is in VASP, without spin polarisation.", "check_against_measurements": {"summary": "No barrier for electrons was scored against a measurement in this family. Five between dichalcogenides of Mo, W or Pt were missed by 0.07 eV on average (Baranowski 2017, Li 2021, Catanzaro 2023, Zhao 2024, Zhang 2025). The one that was found for another sheet, from MoS₂ into BN, is converted from two measurements for holes that disagree (Xing 2020, Huberich 2026), and the calculation is 1.3 eV under their mean. The barrier for holes failed its check, mostly through doubtful measurements that it missed by up to 2.8 eV, as from WSe₂ into SnS₂ (Zribi 2019). It was 0.4 to 0.5 eV too small into BN from three dichalcogenides (Ulstrup 2019, Sushko 2020, Magorrian 2022), and 0.4 too large from MoSe₂ into PbI₂ (Xiao 2020). From WS₂ into GaS it is 0.97 eV, against 0.58 for stoichiometric GaS and 0.92 for a sulphur-poor film (Lu 2021). The least change below is a guess from those misses. No binding energy was checked.", "properties": {"barrier for electrons": {"bar": "unchecked", "least_change_taken_as_resolved": "0.6 eV"}}, "failed": {"barrier for holes": "an error in a change of 1.12 eV, against a bar of 0.35 and 1.07 for predicting no change, mostly through three doubtful measurements among nine"}}, "caution": "Some of these results are doubtful; see the notes after them.", "first": {"name": "GaS", "formula": "GaS", "structure_type": "like GaSe, with pairs of bonded cations", "edges_against_the_facing_vacuum_eV": {"r2SCAN": {"valence": -6.477, "conduction": -3.628}, "HSE06": {"valence": -6.811, "conduction": -3.51}, "HSE06_with_spin_orbit_shift": {"valence": -6.807, "conduction": -3.509}}, "edges_in_this_cell's_zone": ["0.34 Å⁻¹ from Γ", "M"], "gap_eV": 3.297, "least_direct_gap_eV": 3.82, "vacuum_rise_from_far_to_facing_side_eV": 0.0, "before_relaxing": {"symbols": ["S", "Ga", "Ga", "S"], "cell": [[3.4958, 0.0, 0.0], [-1.7479, 3.027452, 0.0], [0.0, 0.0, 18.517846]], "positions": [[0.0, 2.018301, 7.0], [0.0, 0.0, 8.038923], [0.0, 0.0, 10.478923], [0.0, 2.018301, 11.517846]]}, "relaxed": {"symbols": ["S", "Ga", "Ga", "S"], "cell": [[3.574396, 0.0, 0.0], [-1.787198, 3.095518, 0.0], [0.0, 0.0, 18.595889]], "positions": [[-0.0, 2.063679, 7.0], [-0.0, 0.0, 8.078039], [-0.0, 0.0, 10.51785], [-0.0, 2.063679, 11.595889]]}}, "second": {"name": "WS2", "formula": "WS2", "structure_type": "trigonal prisms, like MoS₂", "edges_against_the_facing_vacuum_eV": {"r2SCAN": {"valence": -5.894, "conduction": -3.929}, "HSE06": {"valence": -6.093, "conduction": -3.777}, "HSE06_with_spin_orbit_shift": {"valence": -5.878, "conduction": -3.834}}, "edges_in_this_cell's_zone": ["K", "K"], "gap_eV": 2.044, "least_direct_gap_eV": 2.044, "vacuum_rise_from_far_to_facing_side_eV": -0.0, "before_relaxing": {"symbols": ["S", "W", "S"], "cell": [[3.1702, 0.0, 0.0], [-1.5851, 2.745474, 0.0], [0.0, 0.0, 17.166287]], "positions": [[0.0, 1.830316, 7.0], [0.0, 0.0, 8.583144], [0.0, 1.830316, 10.166287]]}, "relaxed": {"symbols": ["S", "W", "S"], "cell": [[3.173337, 0.0, 0.0], [-1.586668, 2.74819, 0.0], [0.0, 0.0, 17.126216]], "positions": [[-0.0, 1.832127, 7.0], [-0.0, 0.0, 8.563108], [-0.0, 1.832127, 10.126216]]}}, "alignment": "type I, with both carriers lowest in WS₂", "barriers_from_first_into_second_eV": {"electron": -0.288, "hole": -0.966}, "stack": {"principal_strains": [[0.0126, 0.0126], [-0.0122, -0.0122]], "spacing_A": 3.47, "rigid_binding_meV_per_A2": 15.15, "rise_of_second_sheet_by_the_dipole_eV": 0.037, "before_relaxing": {"symbols": ["S", "Ga", "Ga", "S", "S", "Ga", "Ga", "S", "S", "Ga", "Ga", "S", "S", "W", "S", "S", "W", "S", "S", "W", "S", "S", "W", "S"], "cell": [[6.269337, 0.0, 0.0], [-3.134669, 5.429406, 0.0], [0.0, 0.0, 25.124105]], "positions": [[2.08978, 3.619604, 7.0], [0.0, 3.619604, 8.078039], [0.0, 3.619604, 10.51785], [2.08978, 3.619604, 11.595889], [2.089779, 0.0, 7.0], [0.0, 0.0, 8.078039], [0.0, 0.0, 10.51785], [2.089779, 0.0, 11.595889], [-1.044889, 1.809802, 7.0], [3.134669, 1.809802, 8.078039], [3.134669, 1.809802, 10.51785], [-1.044889, 1.809802, 11.595889], [0.31, 1.979802, 18.124105], [-1.257334, 2.884703, 16.560997], [0.31, 1.979802, 14.997889], [3.444669, 1.979802, 18.124105], [1.877334, 2.884703, 16.560997], [3.444669, 1.979802, 14.997889], [-1.257334, 4.694505, 18.124105], [0.31, 0.17, 16.560997], [-1.257334, 4.694505, 14.997889], [1.877335, 4.694505, 18.124105], [3.444669, 0.17, 16.560997], [1.877335, 4.694505, 14.997889]]}, "relaxed": {"symbols": ["S", "Ga", "Ga", "S", "S", "Ga", "Ga", "S", "S", "Ga", "Ga", "S", "S", "W", "S", "S", "W", "S", "S", "W", "S", "S", "W", "S"], "cell": [[6.269337, 0.0, 0.0], [-3.134669, 5.429406, 0.0], [0.0, 0.0, 25.195025]], "positions": [[2.08989, 3.61978, 7.000124], [0.000222, 3.619594, 8.063279], [0.000422, 3.619257, 10.511607], [2.090916, 3.615942, 11.571232], [2.089921, -9.8e-05, 7.00031], [0.000114, 1.6e-05, 8.063293], [-0.000119, 0.000237, 10.511828], [2.091701, 0.004011, 11.567714], [-1.04433, 1.809832, 7.0], [3.135161, 1.809972, 8.063734], [3.135203, 1.810171, 10.509375], [-1.046885, 1.809844, 11.572703], [0.310241, 1.980279, 18.194506], [-1.257538, 2.882944, 16.617929], [0.312798, 1.980192, 15.038995], [3.444149, 1.980136, 18.194289], [1.877454, 2.885484, 16.617236], [3.443208, 1.979384, 15.036827], [-1.257717, 4.694289, 18.195025], [0.309956, 0.170272, 16.618341], [-1.258757, 4.690174, 15.044286], [1.876938, 4.695201, 18.194675], [3.443664, 0.170106, 16.617964], [1.876074, 4.697239, 15.041005]]}}, "notes_on_the_results": {"warnings": ["One barrier is too near zero for this method to settle the type of alignment."]}, "run_times": ["r²SCAN+rVV10 relaxation of a free sheet in VASP, on 9×9 k-points (4 atoms): 364 s on 16 vCPUs (AMD EPYC).", "r²SCAN and HSE06 bands of a free sheet in VASP, on 18×18 k-points, 2 runs (3 to 4 atoms): 328 to 616 s each on 16 vCPUs (AMD EPYC).", "r²SCAN bands of a free sheet with spin–orbit coupling in VASP, on 36×36 k-points, 2 runs (3 to 4 atoms): 400 to 1,015 s each on 16 vCPUs (AMD EPYC).", "r²SCAN+rVV10 relaxation of a free sheet in VASP, on 10×10 k-points (3 atoms): 177 s on 16 vCPUs (AMD EPYC).", "r²SCAN+rVV10 search for the stack's spacing in VASP, on 4×4 k-points (24 atoms): 919 s on 16 vCPUs (AMD EPYC).", "r²SCAN+rVV10 relaxation of the stack in VASP, on 4×4 k-points (24 atoms): 858 s on 16 vCPUs (AMD EPYC).", "r²SCAN+rVV10 energy and dipole of the stack in VASP, on 4×4 k-points (24 atoms): 412 s on 16 vCPUs (AMD EPYC).", "r²SCAN+rVV10 energy and dipole of the stack's lower sheet in VASP, on 4×4 k-points (12 atoms): 268 s on 16 vCPUs (AMD EPYC).", "r²SCAN+rVV10 energy and dipole of the stack's upper sheet in VASP, on 4×4 k-points (12 atoms): 252 s on 16 vCPUs (AMD EPYC)."]}